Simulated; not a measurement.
{"formula": "La6Ag5Sb", "space_group": "Immm", "property": "Bader charges", "method": {"name": "r²SCAN, with Bader's analysis of the density", "program": "our DFT code", "known_error": "In our tests on over 100 crystals, our DFT code's and VASP's mean charges of an element differed by 0.01 e in the median, and by about 0.3 e at most, in perchlorates, where our DFT code's match a calculation with all the electrons."}, "notes": ["Sites are numbered by element in the order of the structure's list, and are given only where an element's atoms differ by 0.05 e or more.", "A Bader charge is not an oxidation state: in a salt it's usually smaller, and in an alloy it also counts how the atoms share the space.", "Our own script averages the atoms' charges, and gives any maximum of the density on a bond between two like atoms of a non-metal or metalloid to those atoms.", "Electrons between the atoms, as in an electride, count as an atom's unless the density has a maximum there.", "The values leave out spin–orbit coupling."], "caution": "The crystal's structure or ground state is in some doubt; see the notes after the results.", "structure": {"cell": {"a": 5.382, "b": 7.73, "c": 16.347}, "sites": [["La", "4g", 0, 0.249, 0], ["La", "8l", 0, 0.2502, 0.3334], ["Ag", "2b", 0, 0.5, 0.5], ["Ag", "4i", 0, 0, 0.1686], ["Ag", "4j", 0.5, 0, 0.3238], ["Sb", "2c", 0.5, 0.5, 0]], "relaxed_in": "r²SCAN", "starting_structure": "a calculated one from the Alexandria database"}, "values": {"mean_charges_e": {"La": 1.28, "Ag": -1.21, "Sb": -1.61}, "charges_of_unlike_sites_e": {"La1": 1.25, "La2": 1.3, "Ag1": -1.17, "Ag2": -1.29, "Ag3": -1.16}, "mean_basin_volumes_Å3": {"La": 25.2, "Ag": 30.3, "Sb": 37.2}}, "ground_state": {"method": "r²SCAN", "program": "our DFT code", "energy_above_hull_meV_per_atom": 55, "magnetic_order": "ferromagnetic", "kind_of_order_is_decided_in_this_method": false}, "notes_on_the_results": {"notes": ["The remaining notes are on the crystal's structure and ground state.", "The magnetic order is undecided, since the lowest states are too close to rank with confidence. DFT often gives a metal weak moments that the real one lacks, so this one's may not be real."]}, "run_times": {"this_property": ["Our DFT code, r²SCAN single point with Bader charges (12 atoms, 320 k-points, spin-polarised): 56 s on 16 vCPUs (AMD EPYC)."]}}